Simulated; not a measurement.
{"formula": "Ni5Zn2Ge", "space_group": "I4/mmm", "property": "orbital make-up of the electronic states", "method": {"name": "r²SCAN, with Löwdin's projections of the states", "program": "our DFT code", "known_error": "In our tests on 61 crystals, our DFT code and VASP agreed within 0.05 eV on a centre and 1 point on a share nine times in ten, but another choice of orbitals often changes a share by 10 to 60% of itself, and typically moves a centre by 0.1 eV, or by 0.3 for an early metal's d and 0.7 for a metal's p."}, "notes": ["Our DFT code projects the states on free atoms' orbitals, made orthogonal by Löwdin's method, and our own script averages over energy, so counts and shares are approximate.", "A shell's centre is the mean energy of the middle 80% of its filled states, over all its element's atoms, and its marks are the means around their 10% and 90% points. Its count includes its share of the bonds, so a formally empty shell has one too.", "In our tests against measurement (in arXiv:1505.05245 and arXiv:2007.11150), r²SCAN put the d states of Zn and Cd 1.6 to 3.2 eV too high.", "Energies are from the Fermi level, and states are counted down to −12 eV, or −17 for Zn 3d, Ge 4s and Ge 4p. A shell may have gaps between its marks, so its centre is a mean and needn't be a level. Weight in a distant band can pull a mark far out, and the centre too.", "Densities of states are of both spins, and are converged to about 5%, except beside narrow peaks and in dips. Those at the Fermi level are averaged over about 0.1 eV, so beside a steep edge they take in its tail.", "The rest of the states lies in shells that aren't named, such as most elements' outer s, or in no orbital, as between the atoms. Most metals' empty p shells aren't projected on, so their neighbours' counts and shares take in part of that weight."], "values": {"filled_shells": {"Ni 3d": {"electrons_per_atom": 9.0, "centre_eV": -1.9, "lower_mark_eV": -3.7, "upper_mark_eV": -0.6}, "Zn 3d": {"electrons_per_atom": 10.0, "centre_eV": -7.57, "lower_mark_eV": -8.1, "upper_mark_eV": -6.9}, "Ge 4s": {"electrons_per_atom": 1.5, "centre_eV": -9.99, "lower_mark_eV": -11.7, "upper_mark_eV": -4.4}, "Ge 4p": {"electrons_per_atom": 3.2, "centre_eV": -4.88, "lower_mark_eV": -7.2, "upper_mark_eV": -2.2}}, "states_at_the_fermi_level_per_eV_per_atom": 0.53, "mean_states_per_eV_per_atom_in_ranges_from_the_fermi_level": {"−1.5 to 0 eV": 1.7, "−0.3 to 0 eV": 1.18, "0 to 0.3 eV": 0.45, "0 to 1.5 eV": 0.39}, "shares_at_the_fermi_level_percent": {"Ni 3d": 74, "Ge 4p": 7, "Ge 4s": 2, "Zn 3d": 1, "the rest": 18}, "states_at_the_fermi_level_per_eV_per_atom_of_its_element": {"Ni 3d": 0.62, "Zn 3d": 0.015, "Ge 4s": 0.064, "Ge 4p": 0.28}}, "structure": {"cell": {"a": 3.687, "c": 13.321}, "sites": [["Ni", "2a", 0, 0, 0], ["Ni", "8g", 0, 0.5, 0.1223], ["Zn", "4e", 0, 0, 0.2473], ["Ge", "2b", 0, 0, 0.5]], "relaxed_in": "r²SCAN", "starting_structure": "a calculated one from the Alexandria database"}, "ground_state": {"method": "r²SCAN", "program": "our DFT code", "energy_above_hull_meV_per_atom": 35, "magnetic_order": "none"}, "notes_on_the_results": {"notes": ["Within 1.5 eV of the Fermi level the density of states, per eV and atom and averaged over about 0.1 eV, is highest (2.89) at −1.35 eV. It stays above half of that from −2.08 to −0.73 eV, which reaches beyond those 1.5 eV. Within 1.5 eV of the Fermi level it is lowest (0.28) at the upper end of that range."]}, "run_times": {"this_property": ["Our DFT code, r²SCAN single point with density of states (8 atoms, 10×10×10 k-mesh, 19×19×19 k-mesh for the density of states): 23 s on 16 vCPUs (AMD EPYC)."]}}